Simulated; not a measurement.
{"formula": "ZnSnO3", "space_group": "R-3c", "property": "band gap", "method": {"name": "HSE06, without phonons or spin–orbit coupling, but for the values that name the coupling", "program": "dft", "known_error": "In our tests on 31 oxides and halides of Zn, Cd, Ga, In, Ge, Sn or Sb, HSE06's gap was nearly always narrower than the measured one, by 0.55 eV on average."}, "notes": ["The change that spin–orbit coupling makes to the gap is from HSE06 made self-consistent with it."], "caution": "The crystal's structure or ground state is in some doubt; see the notes after the results.", "structure": {"cell": {"a": 5.306, "c": 14.04}, "sites": [["Zn", "6a", 0, 0, 0.25], ["Sn", "6b", 0, 0, 0], ["O", "18e", 0.3611, 0, 0.25]], "relaxed_in": "r²SCAN", "starting_structure": "a calculated one from the Open Quantum Materials Database"}, "values": {"band_gap_eV": 3.15, "gap_type": "direct", "valence_top_at": "Γ", "conduction_bottom_at": "Γ", "least_direct_gap_eV": 3.15, "band_gap_with_spin_orbit_eV": 3.15, "least_direct_gap_with_spin_orbit_eV": 3.15}, "measured": ["Measured on ZnSnO3 (R-3): band gap 3.7 eV (powder, optical absorption).", "Measured on ZnSnO3 (R-3): optical gap 3.7 eV (at an unstated temperature, by optical absorption)."], "ground_state": {"method": "r²SCAN", "program": "dft", "energy_above_hull_meV_per_atom": 50, "band_gap_eV": 2.02, "band_gap_with_spin_orbit_eV": 2.0, "magnetic_order": "none"}, "notes_on_the_results": {"notes": ["The remaining notes are on the crystal's structure and ground state.", "Another structure of this formula, one from the Materials Project in space group R3c, lies 18 meV per atom below the crystal."]}, "run_times": {"this_property": ["HSE06 single point with band energies (10 atoms, 108 k-points, bands at 2 k-points): 16 s on 16 vCPUs (AMD EPYC).", "HSE06 single point (10 atoms, 50 k-points): 7 s on 16 vCPUs (AMD EPYC).", "HSE06+SOC single point (10 atoms, 50 k-points): 27 s on 16 vCPUs (AMD EPYC).", "Together these used 13 vCPU-minutes."]}}